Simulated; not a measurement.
{"formula": "EuCd2P2", "space_group": "P-3m1", "property": "relaxed structure and ground state", "method": {"name": "PBE0", "program": "our DFT code", "in_general": "The crystal is relaxed with density functional theory in our DFT code, a plane-wave PAW code, using PBE0, a hybrid functional with a quarter of exact exchange, with spin. DFT starts from a learned potential's guess (PET-MAD or PET-OMat) where that lies near the starting structure, and from the starting structure too where the guess goes far. A few collinear magnetic orders are tried wherever a moment survives, and the relaxation keeps the starting symmetry unless such an order lowers it. All this is at 0 K, for perfectly ordered crystals, without zero-point energy, spin–orbit coupling, a Hubbard U or long-range dispersion forces. Here r²SCAN relaxes each crystal first and searches its magnetic orders. PBE0 then relaxes it again on a coarser k-mesh, and its energy is corrected to the usual mesh by the change that r²SCAN shows between the two. In HSE06, where we tested it, that leaves an error of about 2 meV per atom in an insulator, and up to 20 in a metal. Where both functionals give a crystal no moments and a gap of over 0.15 eV, and r²SCAN shows that the coarser mesh displaces its structure, that is corrected in the same way.", "caveats": ["With divalent europium a hybrid's gap can depend on the code. In HSE06, on the same structures of 18 such crystals, VASP's gap was 6 to about 75% narrower than that of our DFT code, with a median of 13%. The difference was mostly about 0.2 eV, so it matters most in narrow gaps. Our DFT code is probably nearer to HSE06's own result, since its all-electron and PAW gaps agreed within 3% in three such crystals, though no independent code has confirmed that."]}, "notes": ["Eu's 4f electrons are in the valence. Functionals often place such levels poorly, and we haven't tested PBE0 on them."], "caution": "Some of these results are doubtful; see the notes after them.", "structure": {"cell": {"a": 4.341, "c": 7.196}, "sites": [["Eu", "1a", 0, 0, 0], ["Cd", "2d", "1/3", "2/3", 0.3634], ["P", "2d", "1/3", "2/3", 0.7494]], "relaxed_in": "PBE0", "starting_structure": "a calculated one from the Materials Project", "before_relaxation": {"space_group": "P-3m1", "cell": {"a": 4.34, "c": 7.133}, "sites": [["Eu", "1a", 0, 0, 0], ["Cd", "2d", "1/3", "2/3", 0.3616], ["P", "2d", "1/3", "2/3", 0.753]]}}, "values": {"volume_Å3_per_atom": 23.49, "density_g_per_cm3": 6.2, "formation_energy_eV_per_atom": -0.719, "band_gap_eV": 1.54, "least_direct_gap_eV": 1.54, "magnetic_order": "ferromagnetic", "net_spin_moment_μB_per_formula_unit": 7.0, "largest_atomic_spin_moment_μB": 6.91}, "notes_on_the_results": {"notes": ["Relaxed EuCd₂P₂: space group P-3m1, 5 atoms in the primitive cell, 23.49 Å³ per atom, 6.20 g/cm³", "Neighbours: Eu has 6 P at 3.09 Å and 6 Cd at 3.62 Å [EuP₆ octahedron]. Cd has 4 P (3 at 2.63 and 1 at 2.78 Å), 3 Cd at 3.19 Å and 3 Eu at 3.62 Å [CdP₄ tetrahedron]. P has 4 Cd (3 at 2.63 and 1 at 2.78 Å) and 3 Eu at 3.09 Å.", "Formation energy: −0.719 eV per atom, from distorted bcc Eu (space group Cmme, antiferromagnetic in the lowest state that our search found in PBE0), hcp Cd (space group P6_3/mmc) and black P (space group Cmce; measured enthalpies usually start from red P or else from white P, which lies higher).", "Magnetism: undecided, since PBE0 can't rank its best parallel and opposed orders. The results here are for the one that is ferromagnetic, with a net moment of 7.00 μB per formula unit (μ₀M = 0.695 T). The moments within atomic spheres, whose radii are about 0.4 of each atom's shortest bond and so grow with it, are Eu 6.91 μB. r²SCAN searched the magnetic orders from five collinear starts, and its best with opposed spins was then relaxed in PBE0 too. In PBE0 that lies within 0.1 meV per Eu of parallel spins, which is too little to rank them. In r²SCAN itself, the best order with opposed spins lies 1.8 meV per Eu above parallel spins. The parallel state has little or no gap there.", "PBE0 began from r²SCAN's result, and ran on a coarser k-mesh. r²SCAN makes this crystal a metal, unlike PBE0, so it can't correct the energy for that mesh, which may leave it off by a few meV per atom.", "r²SCAN had relaxed the crystal to 23.15 Å³ per atom.", "Band gap (PBE0): 1.54 eV, direct, at Γ. Both edges belong to the majority spin. On this structure r²SCAN has no gap."]}, "run_times": {"this_calculation": ["Our DFT code, r²SCAN single point, 10 runs (spin-polarised): from 7 s (5 atoms, 108 k-points) to 32 s (5 atoms, 972 k-points) on 4 vCPUs, summing to 2.0 min.", "Our DFT code, r²SCAN single point, 5 runs (spin-polarised): from 8 s (10 atoms, 576 k-points) to 13 s (20 atoms, 128 k-points, light settings) on 16 vCPUs (AMD EPYC), summing to 51 s.", "Our DFT code, r²SCAN relaxation (5 atoms, 450 k-points, spin-polarised, 5 steps): 8 s on 16 vCPUs (AMD EPYC).", "Our DFT code, PBE0 single point, 3 runs (spin-polarised): from 18 s (5 atoms, 144 k-points) to 31 s (10 atoms, 72 k-points) on 16 vCPUs (AMD EPYC), summing to 74 s.", "Our DFT code, PBEsol+U single point, 4 runs (spin-polarised): from 4 s (10 atoms, 16 k-points) to 6 s (5 atoms, 36 k-points) on 4 vCPUs (AMD EPYC), summing to 20 s.", "Our DFT code, PBEsol+U search for the lowest filling of the orbitals, 2 runs (spin-polarised, light settings): 6 s (5 atoms, 36 k-points) and 7 s (10 atoms, 16 k-points) on 4 vCPUs (AMD EPYC).", "Our DFT code, PBE0 single point, 2 runs (spin-polarised): 39 s (5 atoms, 144 k-points) and 2.5 min (10 atoms, 72 k-points) on 16 vCPUs (AMD EPYC).", "Our DFT code, PBE0 relaxation, 2 runs (spin-polarised, 5 steps): 59 s (5 atoms, 144 k-points) and 91 s (10 atoms, 72 k-points) on 16 vCPUs (AMD EPYC).", "Our DFT code, r²SCAN single point with band energies, 2 runs (5 atoms, 972 k-points, spin-polarised): 14 s (bands at 237 k-points) and 18 s (bands at 724 k-points) on 16 vCPUs (AMD EPYC).", "Our DFT code, r²SCAN single point with band energies, 2 runs (5 atoms, 972 k-points, spin-polarised): 14 s (bands at 3 k-points) and 14 s (bands at 18 k-points) on 4 vCPUs (AMD EPYC).", "Our DFT code, PBE0 single point with band energies (5 atoms, 144 k-points, bands at 4 k-points, spin-polarised): 23 s on 16 vCPUs (AMD EPYC).", "Together these used 2.6 vCPU-hours."]}}